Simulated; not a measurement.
{"material": "amorphous SiO₂/largely crystalline HfO₂ with an oxide layer of 50% Al and 50% Lu", "family": "dipole layers between amorphous silica and largely crystalline hafnia", "design": {"dopant": "Al", "codopant": "Lu", "share": 50}, "added_cations_1e14_per_cm2": {"Al": 3.63, "Lu": 3.63}, "method": "Learned potentials made this structure. NEP89 quenched the two films, and PET-MAD relaxed them, and then, with every mass set to 25 u, melted the middle of the stack at 5000 K, held it at 3200 K for 4.5 ps, cooled it to 1400 K in 9 ps and then to 100 K, and relaxed it. r²SCAN at 500 eV (PAW, Γ point, dipole correction) then relaxed it for up to 12 steps, towards 0.12 eV/Å. Atoms tagged 0 stayed where the potentials put them, and those tagged 2 moved as one body. The undoped stacks' and crystalline oxides' values were calculated beforehand in the DFT code, with the same PAW files. A threshold shift is the vacuum step of a blank, which is the same stack with a layer of HfO₂, less this stack's.", "check_against_measurements": "This method missed its check: for six elements, differences between mean shifts were 0.32 V off, where 0.25 was allowed and predicting no change gives 0.44. That supports a large change's direction, and not its size. The other quantities are unchecked. Measured with Al alone, in other stacks: +40 mV for each 10¹⁴/cm² (Suarez-Segovia et al., IEEE Electron Device Letters), and +0.12 V for 0.56 nm of its oxide (Zheng et al., IEEE Transactions on Electron Devices, 2022). No measured shift was compared for Lu.", "limits": "There is no silicon channel, gate metal or fixed charge, and the layer was put at the interface by hand. The potentials have no explicit long-range electrostatics. PET-MAD's energies favour large dipoles more than r²SCAN's do, so it probably exaggerates differences between layers. The slab's free faces can set its gap. The melt's height is fixed by an assumed volume for each oxide, which the added thickness mostly repeats.", "note": "This is one small glass. Its step scatters from glass to glass by 0.6 to 1.2 V, depending on the layer, so only the mean of many is a prediction. A state's shares are as the DFT code divides it among the atoms, and another division would give other shares.", "zero_of_the_shifts": "The blank only adds HfO₂ to HfO₂, which should shift nothing, yet its vacuum step lies 0.26 ± 0.05 V from that of the stack with no layer, for an unknown cause. So the zero of these shifts is unsure by about that much, and those from the blank were mostly more negative than the measured ones. This layer's mean shift is negative from the blank and positive from the stack with no layer, so the calculation doesn't show which way it moves a threshold.", "threshold_shift_of_all_cells_V": {"mean": -0.135, "standard_error": 0.084, "cells": 128, "mean_from_the_stack_with_no_layer": 0.13}, "r2SCAN": {"vacuum_step_hafnia_less_silica_eV": -1.378, "slab_gap_eV": 4.045, "highest_filled_state_shares": {"O": 0.92, "Si": 0.02, "Hf": 0.0, "Al": 0.01, "Lu": 0.04}, "lowest_empty_state_shares": {"O": 0.4, "Si": 0.0, "Hf": 0.6, "Al": 0.0, "Lu": 0.0}, "threshold_shift_V": -0.039, "largest_force_left_eV_per_angstrom": 0.046, "dopants": {"Al": {"effective_coordination_number": 3.86, "oxygen_bond_angstrom": 1.769, "share_of_its_oxygens_on_Si": 0.54, "share_of_its_oxygens_on_Hf": 0.31}, "Lu": {"effective_coordination_number": 5.32, "oxygen_bond_angstrom": 2.209, "share_of_its_oxygens_on_Si": 0.47, "share_of_its_oxygens_on_Hf": 0.47}}, "Si_O_Si_bridges": 42, "oxygens_on_one_Si": 12, "O_O_bonds": 0}, "structure_from_the_learned_potentials": {"cell_angstrom": [10.5, 10.5, 29.0], "elements": "O O O O O O Si O O O O O Si Si O O Si O O Si O O Si Si O O O Si O Si Si O O O O O Si O O O Si O O Si Si Si O Si Si Si Si Si O O Si Si O O O O O Si O O Si O O O O O O O Hf O Hf Hf O Hf Hf Hf O Hf O O O O O O O Hf Hf O Hf Hf O O O O Hf O O O Hf O O O O Hf O O O O O Hf O O O Hf Hf Hf O Hf O O O Hf Hf O O O O O O O O O O Hf Hf O O O Hf O O O Al O Al O Lu O O Lu O O Lu O O O Lu Al O Al", "tags": "11011101000011110100001111110101011001101010001011111001111110011000000121112121222212212121211121221121211211122111211112222122112212222121112211111111111111111111", "positions_angstrom": [[8.115, 4.792, 10.992], [2.522, 0.038, 13.026], [5.738, 10.232, 6.495], [0.122, 9.213, 13.369], [2.375, 3.608, 12.22], [4.139, 0.7, 10.98], [6.43, 6.566, 7.723], [10.378, 4.727, 12.211], [1.25, 0.537, 7.608], [0.655, 1.933, 5.487], [3.642, 8.702, 6.933], [6.142, 5.999, 9.245], [5.521, 3.079, 13.039], [4.959, 6.604, 10.274], [10.047, 1.355, 9.292], [5.027, 9.737, 12.886], [0.728, 7.141, 8.124], [2.197, 1.772, 9.692], [9.621, 7.134, 5.577], [8.644, 1.46, 8.462], [10.139, 5.967, 7.881], [3.02, 0.403, 5.815], [3.313, 4.896, 12.402], [9.088, 1.134, 12.786], [6.536, 3.32, 14.285], [8.465, 2.367, 11.983], [0.037, 9.197, 10.746], [1.466, 5.727, 14.66], [0.461, 9.756, 5.382], [5.812, 8.334, 12.859], [0.999, 1.764, 8.644], [3.955, 5.562, 11.055], [2.16, 6.698, 7.471], [1.133, 7.213, 9.679], [6.121, 3.125, 11.526], [4.944, 6.432, 7.008], [1.363, 0.512, 5.991], [7.765, 2.52, 9.424], [7.317, 8.61, 13.316], [7.773, 0.113, 8.236], [3.201, 0.476, 9.716], [8.379, 9.39, 6.065], [9.195, 4.992, 16.192], [7.14, 9.61, 7.122], [4.124, 10.233, 6.872], [3.674, 7.267, 7.644], [4.595, 1.785, 13.286], [10.28, 2.947, 6.472], [1.472, 8.521, 10.549], [9.633, 8.87, 12.049], [1.795, 9.082, 13.354], [7.633, 3.223, 10.892], [9.254, 7.258, 11.859], [0.056, 8.493, 7.528], [9.87, 8.713, 6.076], [4.028, 0.439, 12.573], [0.057, 1.764, 13.25], [2.103, 8.179, 12.0], [4.685, 4.487, 13.24], [8.788, 10.28, 11.955], [8.492, 0.739, 14.281], [9.252, 5.818, 6.525], [8.962, 2.128, 7.01], [5.644, 7.547, 11.413], [9.044, 5.612, 12.093], [9.746, 4.379, 5.881], [3.961, 7.389, 9.239], [6.796, 8.162, 7.786], [7.65, 5.815, 6.93], [4.055, 0.388, 8.366], [0.745, 3.134, 7.788], [2.386, 9.597, 9.79], [5.342, 6.513, 22.088], [9.017, 9.197, 19.527], [5.368, 0.202, 17.981], [8.662, 5.517, 18.15], [5.341, 2.629, 23.561], [7.024, 8.144, 19.502], [3.591, 3.925, 23.191], [2.015, 0.346, 17.764], [1.842, 2.63, 23.563], [7.093, 9.176, 23.189], [0.092, 0.146, 21.803], [7.091, 2.676, 21.607], [3.615, 4.27, 18.007], [5.344, 7.882, 23.559], [5.341, 10.322, 23.613], [0.118, 1.109, 18.247], [3.589, 2.675, 21.606], [1.929, 5.41, 18.241], [3.592, 9.176, 23.189], [1.297, 0.52, 15.955], [7.089, 3.926, 23.191], [0.232, 2.758, 19.475], [3.544, 6.844, 18.048], [1.831, 4.048, 19.803], [3.592, 0.148, 21.799], [8.778, 1.531, 19.983], [8.839, 6.512, 22.089], [0.095, 7.926, 21.602], [7.089, 9.44, 17.9], [6.978, 4.197, 17.786], [0.092, 9.173, 23.19], [1.97, 1.492, 19.881], [3.593, 5.398, 21.802], [8.804, 6.728, 19.966], [6.042, 0.305, 15.968], [1.841, 6.512, 22.087], [9.215, 10.11, 16.412], [8.981, 3.982, 19.397], [5.135, 5.866, 16.272], [8.842, 7.881, 23.56], [8.841, 10.322, 23.618], [7.081, 2.912, 19.477], [9.473, 2.292, 15.953], [5.386, 4.032, 19.79], [0.092, 2.673, 21.609], [8.773, 0.239, 18.31], [0.098, 7.893, 19.537], [3.636, 2.855, 19.485], [3.737, 9.416, 17.496], [5.343, 1.262, 22.088], [3.593, 7.925, 21.604], [1.841, 5.071, 23.614], [5.341, 5.072, 23.616], [5.314, 5.46, 18.251], [1.841, 1.262, 22.091], [8.843, 2.631, 23.564], [2.366, 8.466, 14.687], [5.404, 1.5, 19.826], [8.838, 5.071, 23.617], [7.09, 5.398, 21.801], [1.633, 9.189, 19.009], [7.095, 7.926, 21.603], [1.841, 7.88, 23.558], [7.094, 0.15, 21.801], [1.842, 10.321, 23.616], [3.546, 8.237, 19.444], [0.09, 3.926, 23.193], [1.864, 6.776, 19.962], [5.283, 6.819, 19.937], [7.045, 6.711, 18.137], [8.843, 1.263, 22.092], [0.089, 5.398, 21.803], [0.927, 4.096, 14.652], [5.258, 9.331, 19.593], [10.404, 3.717, 16.088], [0.178, 6.643, 14.482], [10.155, 0.746, 15.378], [2.153, 5.932, 16.107], [7.512, 9.264, 15.373], [7.186, 1.559, 17.916], [5.134, 7.439, 14.072], [3.726, 7.541, 15.924], [0.68, 3.809, 17.634], [2.557, 5.871, 13.469], [6.256, 5.711, 14.589], [0.048, 6.523, 18.066], [3.684, 1.508, 17.868], [8.247, 5.544, 13.532], [7.301, 2.042, 15.754], [0.771, 3.402, 12.913], [7.77, 7.159, 15.587], [9.083, 6.256, 14.944]]}, "structure_after_r2SCAN": {"cell_angstrom": [10.5, 10.5, 29.0], "elements": "O O O O O O Si O O O O O Si Si O O Si O O Si O O Si Si O O O Si O Si Si O O O O O Si O O O Si O O Si Si Si O Si Si Si Si Si O O Si Si O O O O O Si O O Si O O O O O O O Hf O Hf Hf O Hf Hf Hf O Hf O O O O O O O Hf Hf O Hf Hf O O O O Hf O O O Hf O O O O Hf O O O O O Hf O O O Hf Hf Hf O Hf O O O Hf Hf O O O O O O O O O O Hf Hf O O O Hf O O O Al O Al O Lu O O Lu O O Lu O O O Lu Al O Al", "tags": "11011101000011110100001111110101011001101010001011111001111110011000000121112121222212212121211121221121211211122111211112222122112212222121112211111111111111111111", "positions_angstrom": [[8.171, 4.704, 10.964], [2.555, -0.046, 13.041], [5.738, 10.232, 6.495], [0.202, 9.1, 13.381], [2.476, 3.43, 12.121], [4.15, 0.672, 10.993], [6.43, 6.566, 7.723], [10.501, 4.584, 12.066], [1.25, 0.537, 7.608], [0.655, 1.933, 5.487], [3.642, 8.702, 6.933], [6.142, 5.999, 9.245], [5.583, 2.955, 13.028], [4.939, 6.547, 10.24], [10.047, 1.355, 9.292], [5.019, 9.617, 12.861], [0.728, 7.141, 8.124], [2.193, 1.74, 9.697], [9.621, 7.134, 5.577], [8.644, 1.46, 8.462], [10.139, 5.967, 7.881], [3.02, 0.403, 5.815], [3.382, 4.737, 12.3], [9.139, 1.002, 12.723], [6.633, 3.208, 14.238], [8.504, 2.229, 11.921], [0.139, 9.166, 10.769], [1.584, 5.527, 14.563], [0.461, 9.756, 5.382], [5.802, 8.22, 12.829], [0.999, 1.764, 8.644], [3.984, 5.428, 10.955], [2.16, 6.698, 7.471], [1.152, 7.183, 9.674], [6.168, 3.015, 11.513], [4.944, 6.432, 7.008], [1.363, 0.512, 5.991], [7.754, 2.506, 9.389], [7.318, 8.445, 13.255], [7.773, 0.113, 8.236], [3.213, 0.458, 9.721], [8.379, 9.39, 6.065], [9.378, 4.745, 16.084], [7.14, 9.61, 7.122], [4.124, 10.233, 6.872], [3.674, 7.267, 7.644], [4.668, 1.664, 13.315], [10.28, 2.947, 6.472], [1.559, 8.47, 10.546], [9.727, 8.76, 12.033], [1.886, 8.97, 13.36], [7.668, 3.143, 10.878], [9.369, 7.146, 11.828], [0.056, 8.493, 7.528], [9.87, 8.713, 6.076], [4.055, 0.353, 12.574], [0.125, 1.618, 13.133], [2.197, 8.101, 11.986], [4.745, 4.362, 13.171], [8.818, 10.123, 11.937], [8.573, 0.606, 14.226], [9.252, 5.818, 6.525], [8.962, 2.128, 7.01], [5.607, 7.459, 11.394], [9.175, 5.488, 12.023], [9.746, 4.379, 5.881], [3.961, 7.389, 9.239], [6.796, 8.162, 7.786], [7.65, 5.815, 6.93], [4.055, 0.388, 8.366], [0.745, 3.134, 7.788], [2.443, 9.555, 9.776], [5.595, 6.158, 21.954], [9.245, 8.836, 19.36], [5.588, -0.101, 17.878], [8.918, 5.166, 18.071], [5.595, 2.274, 23.427], [7.26, 7.802, 19.36], [3.845, 3.57, 23.057], [2.237, 0.021, 17.597], [2.095, 2.274, 23.43], [7.346, 8.821, 23.055], [0.345, -0.209, 21.669], [7.345, 2.32, 21.473], [3.848, 3.939, 17.867], [5.598, 7.526, 23.425], [5.595, 9.966, 23.479], [0.354, 0.766, 18.134], [3.843, 2.319, 21.472], [2.164, 5.076, 18.122], [3.845, 8.82, 23.055], [1.478, 0.312, 15.821], [7.343, 3.57, 23.057], [0.466, 2.407, 19.346], [3.773, 6.507, 17.94], [2.072, 3.701, 19.671], [3.845, -0.208, 21.665], [9.029, 1.171, 19.86], [9.093, 6.156, 21.955], [0.349, 7.57, 21.469], [7.297, 9.109, 17.747], [7.217, 3.819, 17.618], [0.346, 8.818, 23.056], [2.209, 1.146, 19.754], [3.846, 5.043, 21.668], [9.06, 6.375, 19.848], [6.214, 0.145, 15.898], [2.095, 6.156, 21.953], [9.431, 9.828, 16.264], [9.204, 3.626, 19.306], [5.35, 5.617, 16.157], [9.096, 7.525, 23.426], [9.095, 9.967, 23.484], [7.322, 2.568, 19.364], [9.648, 2.042, 15.908], [5.629, 3.69, 19.645], [0.346, 2.318, 21.475], [9.007, -0.098, 18.172], [0.343, 7.56, 19.407], [3.867, 2.524, 19.355], [3.965, 9.094, 17.364], [5.596, 0.907, 21.954], [3.846, 7.569, 21.47], [2.095, 4.716, 23.48], [5.595, 4.716, 23.482], [5.55, 5.129, 18.1], [2.095, 0.906, 21.957], [9.096, 2.275, 23.43], [2.475, 8.314, 14.666], [5.636, 1.152, 19.708], [9.092, 4.716, 23.483], [7.344, 5.042, 21.667], [1.859, 8.843, 18.843], [7.349, 7.571, 21.469], [2.095, 7.524, 23.424], [7.348, -0.206, 21.667], [2.096, 9.965, 23.482], [3.779, 7.898, 19.326], [0.344, 3.57, 23.059], [2.106, 6.436, 19.838], [5.528, 6.47, 19.8], [7.308, 6.35, 18.023], [9.097, 0.907, 21.958], [0.343, 5.042, 21.669], [1.038, 3.907, 14.52], [5.495, 8.979, 19.464], [10.583, 3.463, 15.972], [0.32, 6.48, 14.445], [10.318, 0.513, 15.259], [2.327, 5.663, 15.992], [7.642, 9.086, 15.29], [7.428, 1.215, 17.84], [5.168, 7.281, 14.025], [3.86, 7.299, 15.836], [0.868, 3.512, 17.516], [2.615, 5.726, 13.338], [6.412, 5.584, 14.437], [0.283, 6.187, 17.953], [3.896, 1.186, 17.75], [8.431, 5.36, 13.477], [7.451, 1.935, 15.734], [0.862, 3.24, 12.783], [7.918, 6.978, 15.483], [9.237, 6.06, 14.902]]}, "run_times": ["melt and quench of 2 cells with the learned potential PET-MAD, 64 runs (164 atoms): 1,995 to 9,779 s each on 4 vCPUs (AMD EPYC, Intel Xeon).", "r²SCAN relaxation, 128 runs (164 atoms): 112 to 1,323 s each on 16 vCPUs (AMD EPYC, Intel Xeon).", "HSE06 single point, 4 runs (164 atoms): 465 to 847 s each on 16 vCPUs (AMD EPYC, Intel Xeon)."]}